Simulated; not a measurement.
{"material": "amorphous SiO₂/largely crystalline HfO₂ with an oxide layer of 50% La and 50% Sm", "family": "dipole layers between amorphous silica and largely crystalline hafnia", "design": {"dopant": "La", "codopant": "Sm", "share": 50}, "added_cations_1e14_per_cm2": {"La": 3.63, "Sm": 3.63}, "method": "Learned potentials made this structure. NEP89 quenched the two films, and PET-MAD relaxed them, and then, with every mass set to 25 u, melted the middle of the stack at 5000 K, held it at 3200 K for 4.5 ps, cooled it to 1400 K in 9 ps and then to 100 K, and relaxed it. r²SCAN in our DFT code at 500 eV (PAW, Γ point, dipole correction) then relaxed it for up to 12 steps, towards 0.12 eV/Å. Atoms tagged 0 stayed where the potentials put them, and those tagged 2 moved as one body. The undoped stacks' and crystalline oxides' values were calculated beforehand in our DFT code, with the same PAW files. A threshold shift is the vacuum step of a blank, which is the same stack with a layer of HfO₂, less this stack's. The learned potential is poor for open 4f shells, so it melted Y in place of Sm, and only the DFT relaxation tells the two apart. There Sm is trivalent, with its 4f electrons held in the core, so their levels are left out of the gap.", "check_against_measurements": "This method missed its check: for six elements, differences between mean shifts were 0.32 V off, where 0.25 was allowed and predicting no change gives 0.44. That supports a large change's direction, and not its size. The other quantities are unchecked. No measured shift was compared for Sm.", "limits": "There is no silicon channel, gate metal or fixed charge, and the layer was put at the interface by hand. The potentials have no explicit long-range electrostatics. PET-MAD's energies favour large dipoles more than r²SCAN's do, so it probably exaggerates differences between layers. The slab's free faces can set its gap. The melt's height is fixed by an assumed volume for each oxide, which the added thickness mostly repeats.", "note": "This is one small glass. Its step scatters from glass to glass by 0.6 to 1.2 V, depending on the layer, so only the mean of many is a prediction. A state's shares are as our DFT code divides it among the atoms, and another division would give other shares.", "caution": "Some of these results are doubtful; see the notes after them.", "zero_of_the_shifts": "The blank only adds HfO₂ to HfO₂, which should shift nothing, yet its vacuum step lies 0.26 ± 0.05 V from that of the stack with no layer, for an unknown cause. So the zero of these shifts is unsure by about that much, and those from the blank were mostly more negative than the measured ones.", "threshold_shift_of_all_cells_V": {"mean": -0.546, "standard_error": 0.072, "cells": 128, "mean_from_the_stack_with_no_layer": -0.282}, "r2SCAN": {"vacuum_step_hafnia_less_silica_eV": -0.879, "slab_gap_eV": 4.088, "highest_filled_state_shares": {"O": 0.94, "Si": 0.0, "Hf": 0.04, "Sm": 0.02, "La": 0.0}, "lowest_empty_state_shares": {"O": 0.42, "Si": 0.01, "Hf": 0.39, "Sm": 0.03, "La": 0.15}, "threshold_shift_V": -0.137, "largest_force_left_eV_per_angstrom": 0.099, "dopants": {"La": {"effective_coordination_number": 4.67, "oxygen_bond_angstrom": 2.429, "share_of_its_oxygens_on_Si": 0.56, "share_of_its_oxygens_on_Hf": 0.5}, "Sm": {"effective_coordination_number": 5.58, "oxygen_bond_angstrom": 2.345, "share_of_its_oxygens_on_Si": 0.3, "share_of_its_oxygens_on_Hf": 0.83}}, "Si_O_Si_bridges": 40, "oxygens_on_one_Si": 16, "O_O_bonds": 0}, "structure_from_the_learned_potentials": {"cell_angstrom": [10.5, 10.5, 30.0], "elements": "O Si O O O Si Si Si Si O O Si O O O O Si O O O O O O Si O Si O O O O O Si O O O O Si O O Si O O Si O Si Si O O O Si Si Si Si O Si Si O Si O O O Si Si O O O O O O O O O O Hf O O O Hf Hf Hf O O O Hf O O O O Hf Hf Hf Hf O Hf Hf O O O O O Hf Hf O O O Hf Hf Hf O O O O O O O Hf O O O O O O O Hf O O Hf Hf Hf O O Hf O O O O Hf O O O O O O Hf O Sm Sm O O O O O Sm O O La O Sm O La La O O La", "tags": "10011101111111000001100011010111011110101011100001010001110100000111000122221112212121111111212211222121222122221112111221121212211122112211221211111111111111111111", "positions_angstrom": [[0.023, 2.152, 11.35], [4.524, 10.298, 6.033], [1.972, 4.996, 6.579], [3.069, 10.242, 10.07], [3.14, 6.311, 10.609], [4.493, 1.89, 15.446], [3.104, 3.962, 7.149], [7.728, 9.561, 12.573], [6.081, 3.721, 10.202], [0.944, 8.302, 10.375], [8.232, 8.408, 13.554], [1.996, 9.339, 10.972], [2.45, 1.974, 12.595], [0.658, 3.982, 13.077], [4.598, 0.019, 7.671], [3.506, 0.895, 5.37], [0.924, 6.164, 7.044], [7.426, 4.479, 6.426], [9.435, 8.549, 8.743], [1.98, 3.924, 10.823], [4.62, 4.152, 10.856], [1.912, 10.171, 6.974], [0.801, 6.593, 8.613], [9.848, 1.529, 6.377], [6.368, 10.339, 12.906], [6.36, 7.96, 10.455], [3.828, 8.836, 5.809], [8.98, 0.168, 12.504], [4.62, 3.964, 6.482], [3.947, 0.58, 14.649], [3.494, 6.254, 13.207], [10.346, 7.475, 9.544], [3.237, 8.404, 8.327], [2.637, 5.705, 16.273], [7.557, 8.808, 11.112], [5.358, 7.345, 11.584], [1.342, 2.937, 11.944], [7.57, 10.186, 7.626], [4.469, 7.633, 15.976], [2.565, 8.672, 6.853], [0.937, 10.336, 11.738], [9.697, 3.078, 6.784], [10.219, 3.354, 14.364], [3.08, 2.688, 15.83], [4.231, 6.223, 16.706], [2.15, 1.126, 6.252], [9.974, 0.565, 7.69], [9.91, 5.659, 6.66], [6.497, 2.114, 7.013], [3.241, 4.743, 10.212], [7.138, 0.727, 6.442], [9.98, 0.625, 11.333], [8.919, 4.444, 7.132], [8.658, 4.427, 8.75], [4.135, 9.626, 8.956], [8.098, 5.574, 9.84], [5.454, 9.05, 9.646], [3.785, 7.094, 11.9], [6.092, 4.233, 8.628], [6.196, 2.185, 10.587], [2.488, 2.455, 7.148], [8.942, 10.105, 8.508], [6.124, 3.7, 7.085], [1.508, 7.546, 6.37], [8.492, 1.073, 5.598], [7.018, 6.797, 9.505], [9.186, 0.277, 9.978], [9.407, 6.42, 10.356], [3.309, 4.565, 8.614], [6.03, 0.002, 5.497], [0.724, 1.404, 5.52], [7.281, 4.632, 10.886], [3.586, 2.792, 22.812], [5.336, 3.909, 23.094], [0.089, 5.319, 22.612], [5.329, 5.28, 24.563], [8.592, 6.63, 20.225], [9.123, 10.073, 17.361], [2.478, 2.713, 19.803], [7.089, 1.326, 24.203], [7.086, 0.069, 22.621], [3.954, 6.577, 18.273], [1.835, 0.03, 24.575], [9.15, 2.806, 18.586], [7.083, 8.043, 22.804], [8.725, 9.361, 20.99], [1.876, 9.136, 20.985], [7.376, 10.043, 18.766], [8.209, 6.048, 17.6], [3.575, 10.249, 20.297], [7.132, 8.175, 20.038], [10.349, 5.549, 20.426], [3.574, 5.32, 22.612], [9.246, 7.937, 15.179], [8.84, 3.908, 23.097], [8.833, 5.282, 24.564], [3.488, 9.446, 18.523], [3.384, 3.961, 18.447], [8.841, 0.03, 24.573], [5.336, 0.031, 24.577], [5.334, 9.161, 23.104], [7.038, 4.97, 20.535], [3.583, 0.068, 22.62], [8.657, 3.683, 14.199], [0.088, 2.793, 22.814], [3.58, 6.571, 24.197], [1.836, 3.91, 23.1], [0.132, 10.279, 20.504], [0.088, 0.07, 22.616], [0.082, 8.044, 22.807], [5.34, 2.473, 24.623], [1.828, 7.723, 24.627], [0.076, 9.491, 18.694], [1.437, 6.524, 19.732], [9.187, 1.49, 17.169], [3.587, 1.323, 24.203], [5.842, 6.748, 20.635], [6.663, 5.137, 18.649], [1.762, 4.142, 20.954], [1.839, 2.472, 24.63], [5.334, 7.72, 24.625], [10.484, 9.598, 15.833], [1.772, 0.99, 20.356], [7.081, 6.573, 24.193], [0.153, 1.825, 14.482], [7.079, 5.319, 22.608], [1.967, 3.83, 16.914], [8.834, 9.161, 23.1], [0.088, 1.322, 24.204], [7.828, 9.289, 16.087], [1.002, 2.818, 18.359], [7.032, 4.276, 15.236], [7.09, 2.794, 22.81], [8.83, 7.723, 24.624], [7.262, 2.696, 19.422], [9.706, 4.826, 18.574], [1.832, 9.161, 23.1], [3.582, 8.044, 22.813], [5.231, 4.123, 20.898], [4.252, 1.614, 19.75], [1.833, 5.281, 24.574], [8.837, 2.473, 24.63], [8.902, 4.093, 21.0], [0.082, 6.575, 24.197], [5.243, 4.982, 16.318], [3.779, 5.869, 20.316], [7.27, 0.816, 20.515], [5.287, 1.518, 16.805], [9.45, 1.36, 20.003], [0.446, 7.413, 14.29], [5.501, 9.502, 20.839], [9.725, 7.327, 17.16], [1.688, 5.798, 14.194], [7.017, 7.614, 18.144], [7.741, 3.747, 16.914], [1.511, 0.166, 14.29], [5.517, 2.803, 14.493], [5.534, 3.253, 18.197], [0.458, 4.237, 15.562], [5.645, 9.367, 16.927], [4.964, 1.453, 12.378], [7.894, 6.128, 15.578], [2.974, 8.569, 12.024], [1.676, 7.94, 17.924]]}, "structure_after_r2SCAN": {"cell_angstrom": [10.5, 10.5, 30.0], "elements": "O Si O O O Si Si Si Si O O Si O O O O Si O O O O O O Si O Si O O O O O Si O O O O Si O O Si O O Si O Si Si O O O Si Si Si Si O Si Si O Si O O O Si Si O O O O O O O O O O Hf O O O Hf Hf Hf O O O Hf O O O O Hf Hf Hf Hf O Hf Hf O O O O O Hf Hf O O O Hf Hf Hf O O O O O O O Hf O O O O O O O Hf O O Hf Hf Hf O O Hf O O O O Hf O O O O O O Hf O Sm Sm O O O O O Sm O O La O Sm O La La O O La", "tags": "10011101111111000001100011010111011110101011100001010001110100000111000122221112212121111111212211222121222122221112111221121212211122112211221211111111111111111111", "positions_angstrom": [[0.028, 2.188, 11.346], [4.524, 10.298, 6.033], [1.972, 4.996, 6.579], [3.049, 10.238, 10.046], [3.157, 6.338, 10.593], [4.558, 2.034, 15.579], [3.104, 3.962, 7.149], [7.709, 9.636, 12.607], [6.076, 3.734, 10.202], [0.936, 8.3, 10.392], [8.202, 8.539, 13.658], [1.988, 9.354, 10.972], [2.448, 2.029, 12.601], [0.644, 4.029, 13.1], [4.598, 0.019, 7.671], [3.506, 0.895, 5.37], [0.924, 6.164, 7.044], [7.426, 4.479, 6.426], [9.435, 8.549, 8.743], [1.966, 3.972, 10.834], [4.619, 4.182, 10.856], [1.912, 10.171, 6.974], [0.801, 6.593, 8.613], [9.848, 1.529, 6.377], [6.351, 10.436, 12.9], [6.372, 7.982, 10.476], [3.828, 8.836, 5.809], [8.973, 0.224, 12.496], [4.62, 3.964, 6.482], [3.909, 0.8, 14.746], [3.529, 6.267, 13.203], [10.348, 7.478, 9.551], [3.237, 8.404, 8.327], [2.64, 5.937, 16.338], [7.549, 8.828, 11.168], [5.369, 7.361, 11.595], [1.329, 2.988, 11.967], [7.57, 10.186, 7.626], [4.452, 7.89, 15.958], [2.565, 8.672, 6.853], [0.934, 10.364, 11.718], [9.697, 3.078, 6.784], [10.262, 3.423, 14.435], [3.265, 2.919, 16.13], [4.237, 6.489, 16.72], [2.15, 1.126, 6.252], [9.974, 0.565, 7.69], [9.91, 5.659, 6.66], [6.497, 2.114, 7.013], [3.236, 4.766, 10.213], [7.138, 0.727, 6.442], [9.981, 0.661, 11.328], [8.919, 4.444, 7.132], [8.658, 4.427, 8.75], [4.135, 9.626, 8.956], [8.102, 5.583, 9.842], [5.457, 9.04, 9.634], [3.796, 7.111, 11.892], [6.092, 4.233, 8.628], [6.177, 2.206, 10.605], [2.488, 2.455, 7.148], [8.942, 10.105, 8.508], [6.124, 3.7, 7.085], [1.508, 7.546, 6.37], [8.492, 1.073, 5.598], [7.032, 6.818, 9.521], [9.192, 0.287, 9.973], [9.416, 6.416, 10.366], [3.309, 4.565, 8.614], [6.03, 0.002, 5.497], [0.724, 1.404, 5.52], [7.28, 4.643, 10.884], [3.623, 3.042, 22.963], [5.373, 4.159, 23.244], [0.126, 5.569, 22.762], [5.366, 5.53, 24.713], [8.657, 6.872, 20.375], [9.156, 10.34, 17.511], [2.503, 2.959, 19.945], [7.126, 1.576, 24.354], [7.124, 0.319, 22.772], [4.004, 6.893, 18.279], [1.872, 0.28, 24.726], [9.222, 3.03, 18.715], [7.12, 8.293, 22.955], [8.766, 9.602, 21.141], [1.917, 9.381, 21.126], [7.425, 10.255, 18.87], [8.251, 6.228, 17.69], [3.596, 10.491, 20.414], [7.221, 8.398, 20.156], [10.39, 5.776, 20.573], [3.611, 5.57, 22.762], [9.26, 8.169, 15.3], [8.877, 4.158, 23.247], [8.87, 5.532, 24.714], [3.486, 9.707, 18.639], [3.373, 4.296, 18.636], [8.878, 0.28, 24.724], [5.374, 0.281, 24.727], [5.371, 9.411, 23.254], [7.079, 5.202, 20.664], [3.62, 0.318, 22.77], [8.711, 3.838, 14.314], [0.126, 3.043, 22.965], [3.617, 6.821, 24.348], [1.874, 4.16, 23.251], [0.161, 10.508, 20.65], [0.125, 0.32, 22.766], [0.119, 8.294, 22.958], [5.377, 2.723, 24.774], [1.866, 7.973, 24.777], [0.068, 9.688, 18.849], [1.437, 6.759, 19.799], [9.223, 1.749, 17.264], [3.625, 1.573, 24.354], [5.92, 7.002, 20.747], [6.695, 5.395, 18.776], [1.78, 4.385, 21.096], [1.876, 2.722, 24.781], [5.371, 7.97, 24.776], [10.566, 9.793, 16.041], [1.796, 1.233, 20.484], [7.118, 6.823, 24.343], [0.156, 1.883, 14.51], [7.116, 5.569, 22.758], [2.025, 4.066, 17.041], [8.871, 9.411, 23.25], [0.125, 1.572, 24.354], [7.915, 9.519, 16.197], [1.054, 3.055, 18.487], [7.081, 4.514, 15.299], [7.127, 3.044, 22.96], [8.867, 7.973, 24.775], [7.339, 3.013, 19.527], [9.739, 5.044, 18.71], [1.869, 9.411, 23.251], [3.619, 8.294, 22.964], [5.292, 4.348, 21.05], [4.288, 1.862, 19.856], [1.87, 5.531, 24.724], [8.875, 2.723, 24.781], [8.954, 4.334, 21.153], [0.119, 6.825, 24.348], [5.283, 5.268, 16.367], [3.785, 6.133, 20.402], [7.208, 1.089, 20.642], [5.41, 1.567, 16.876], [9.498, 1.58, 20.099], [0.506, 7.799, 14.345], [5.516, 9.745, 20.964], [9.817, 7.447, 17.21], [1.631, 6.0, 14.206], [7.136, 7.838, 18.251], [7.756, 4.022, 16.992], [1.488, 0.168, 14.336], [5.56, 2.965, 14.623], [5.541, 3.48, 18.254], [0.546, 4.297, 15.615], [5.691, 9.522, 17.048], [4.976, 1.626, 12.497], [7.953, 6.353, 15.65], [2.966, 8.57, 12.012], [1.678, 8.186, 18.0]]}, "notes_on_the_results": {"known_limit": "Where our DFT code holds a lanthanide's 4f shell in the core, it uses pslibrary's PAW files with an added f projector. That projector was set by agreement with VASP, so a repeat in VASP isn't wholly independent. "}, "run_times": ["melt and quench of 2 cells with the learned potential PET-MAD, 64 runs (164 atoms): 2,513 to 6,662 s each on 4 vCPUs (AMD EPYC, Intel Xeon).", "r²SCAN relaxation in our DFT code, 128 runs (164 atoms): 166 to 1,082 s each on 16 vCPUs (AMD EPYC, Intel Xeon).", "HSE06 single point in our DFT code, 4 runs (164 atoms): 564 to 1,004 s each on 16 vCPUs (AMD EPYC, Intel Xeon)."]}